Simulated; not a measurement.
{"material": "amorphous Ga₀.₈Ba₀.₂O₁.₄ on 4H-SiC", "family": "amorphous insulators on GaN and silicon carbide", "design": {"channel": "4H-SiC", "host": "Ga", "guest": "Ba", "share": 0.2, "nitrogen": 0}, "what": "one periodic stack of amorphous Ga₀.₈Ba₀.₂O₁.₄ and 4H-SiC(0001), with two interfaces", "formula": "Ba9Ga36C120H24O75Si120", "method": "Quenched from the melt with the learned potential PET-MAD, and partly relaxed in r²SCAN with the channel's inner planes held. The barriers use this stack's line-up, HSE06 edges for the channel, and dielectric-dependent PBE0 edges for the vibrating glass. The channel is two mirrored halves, whose backs are capped with hydrogen and face each other across a gap.", "check_against_measurements": {"summary": "Barriers for holes were compared with 18 photoemission values from three groups, mostly of simple oxides on GaN. A change of insulator within one group's values was 0.63 eV off, against 1.03 eV for predicting no change, but among the metal oxides alone it was hardly better than predicting no change. Barriers for electrons failed the same check (1.6 eV off, no better than no change), and oxynitrides, the interface's own dipole and the other properties are unchecked.", "properties": {"barrier for holes": {"bar": "missed, with an error in a change of 0.63 eV, where 0.5 was allowed and predicting no change gives 1.03", "least_change_taken_as_resolved": "0.65 eV"}}, "failed": {"barrier for electrons": "an error in a change of 1.63 eV, against a bar of 0.50 and 1.60 for predicting no change"}}, "known_limit": "Against 12 measured cases on GaN and SiC, ten of this method's conduction edges were within about 0.8 eV, as often high as low. MgO's was about 3 eV too low, and that of an oxide of Al and Ti 1.5 eV too high. So a change in the barrier for electrons between insulators was no better than predicting none.", "caveats": ["By our own rule, a cell is partly crystallised if its cations' strongest Bragg peak is over half a perfect crystal's. Glassy ones have 0.15 to 0.4 of it, and some lie between.", "The hybrid's gaps of these glasses can miss those of real films by about 2 eV either way. Silica's is 9.9 eV against a measured 8.9 (Afanas'ev and Stesmans, 2000), and MgO's barriers on GaN are 2.3 eV for holes and 0.1 for electrons, against a measured 1.2 and 2.8 (Supardan and colleagues, 2019)."], "quench_ps": 13.8, "partly_crystallised": false, "strongest_bragg_peak_of_the_cations": 0.255, "barriers_ev": {"electrons": -1.23, "holes": 3.373}, "r2scan_gap_at_one_k_point_ev": 1.134, "largest_force_left_ev_angstrom": 0.049, "structure_from_learned_potential": {"lattice_angstrom": [[9.228, 5.328, 0.0], [-9.228, 5.328, 0.0], [0.0, 0.0, 48.093]], "sites_fractional": [["Si", 0.0023, 0.4998, 0.5685], ["Si", 0.1672, 0.834, 0.5685], ["Si", 0.0017, 0.9972, 0.5692], ["Si", 0.1675, 0.3334, 0.5701], ["Si", 0.335, 0.6699, 0.5684], ["Si", 0.3367, 0.1708, 0.5715], ["Si", 0.496, 0.4994, 0.5703], ["Si", 0.6692, 0.8392, 0.5713], ["Si", 0.503, 0.005, 0.57], ["Si", 0.6719, 0.3364, 0.5705], ["Si", 0.8325, 0.6673, 0.5676], ["Si", 0.8413, 0.1667, 0.5715], ["C", 0.1679, 0.6681, 0.5556], ["C", 0.3348, 0.0033, 0.5574], ["C", 0.1692, 0.168, 0.5574], ["C", 0.3317, 0.4998, 0.5564], ["C", 0.5028, 0.8379, 0.557], ["C", 0.503, 0.3354, 0.5575], ["C", 0.6641, 0.6685, 0.5576], ["C", 0.8359, 0.0006, 0.5568], ["C", 0.673, 0.169, 0.5578], ["C", 0.8349, 0.5005, 0.556], ["C", 0.0009, 0.8331, 0.5555], ["C", 0.0022, 0.333, 0.5569], ["Si", 0.1667, 0.6668, 0.517], ["Si", 0.3336, 0.0009, 0.5178], ["Si", 0.1674, 0.1672, 0.5179], ["Si", 0.3327, 0.4994, 0.5174], ["Si", 0.5009, 0.8345, 0.5177], ["Si", 0.5004, 0.3336, 0.518], ["Si", 0.6657, 0.6671, 0.5178], ["Si", 0.8333, 0.0001, 0.5178], ["Si", 0.6682, 0.167, 0.5181], ["Si", 0.8332, 0.4996, 0.5172], ["Si", 0.0002, 0.8334, 0.5169], ["Si", 0.0002, 0.3328, 0.5176], ["C", 0.1667, 0.5, 0.5045], ["C", 0.3333, 0.8333, 0.5045], ["C", 0.1667, 1.0, 0.5045], ["C", 0.3333, 0.3333, 0.5045], ["C", 0.5, 0.6667, 0.5045], ["C", 0.5, 0.1667, 0.5045], ["C", 0.6667, 0.5, 0.5045], ["C", 0.8333, 0.8333, 0.5045], ["C", 0.6667, 1.0, 0.5045], ["C", 0.8333, 0.3333, 0.5045], ["C", 0.0, 0.6667, 0.5045], ["C", 0.0, 0.1667, 0.5045], ["Si", 0.1667, 0.5, 0.4651], ["Si", 0.3333, 0.8333, 0.4651], ["Si", 0.1667, 1.0, 0.4651], ["Si", 0.3333, 0.3333, 0.4651], ["Si", 0.5, 0.6667, 0.4651], ["Si", 0.5, 0.1667, 0.4651], ["Si", 0.6667, 0.5, 0.4651], ["Si", 0.8333, 0.8333, 0.4651], ["Si", 0.6667, 1.0, 0.4651], ["Si", 0.8333, 0.3333, 0.4651], ["Si", 0.0, 0.6667, 0.4651], ["Si", 0.0, 0.1667, 0.4651], ["C", 0.1667, 0.6667, 0.452], ["C", 0.3333, 0.0, 0.452], ["C", 0.1667, 0.1667, 0.452], ["C", 0.3333, 0.5, 0.452], ["C", 0.5, 0.8333, 0.452], ["C", 0.5, 0.3333, 0.452], ["C", 0.6667, 0.6667, 0.452], ["C", 0.8333, 0.0, 0.452], ["C", 0.6667, 0.1667, 0.452], ["C", 0.8333, 0.5, 0.452], ["C", 0.0, 0.8333, 0.452], ["C", 0.0, 0.3333, 0.452], ["Si", 0.1667, 0.6667, 0.4127], ["Si", 0.3333, 0.0, 0.4127], ["Si", 0.1667, 0.1667, 0.4127], ["Si", 0.3333, 0.5, 0.4127], ["Si", 0.5, 0.8333, 0.4127], ["Si", 0.5, 0.3333, 0.4127], ["Si", 0.6667, 0.6667, 0.4127], ["Si", 0.8333, 0.0, 0.4127], ["Si", 0.6667, 0.1667, 0.4127], ["Si", 0.8333, 0.5, 0.4127], ["Si", 0.0, 0.8333, 0.4127], ["Si", 0.0, 0.3333, 0.4127], ["C", 1.0, 0.5, 0.3998], ["C", 0.1667, 0.8333, 0.3998], ["C", 0.0, 0.0, 0.3998], ["C", 0.1667, 0.3333, 0.3998], ["C", 0.3333, 0.6667, 0.3998], ["C", 0.3333, 0.1667, 0.3998], ["C", 0.5, 0.5, 0.3998], ["C", 0.6667, 0.8333, 0.3998], ["C", 0.5, 1.0, 0.3998], ["C", 0.6667, 0.3333, 0.3998], ["C", 0.8333, 0.6667, 0.3998], ["C", 0.8333, 0.1667, 0.3998], ["Si", 1.0, 0.5, 0.3604], ["Si", 0.1667, 0.8333, 0.3604], ["Si", 0.0, 0.0, 0.3604], ["Si", 0.1667, 0.3333, 0.3604], ["Si", 0.3333, 0.6667, 0.3604], ["Si", 0.3333, 0.1667, 0.3604], ["Si", 0.5, 0.5, 0.3604], ["Si", 0.6667, 0.8333, 0.3604], ["Si", 0.5, 1.0, 0.3604], ["Si", 0.6667, 0.3333, 0.3604], ["Si", 0.8333, 0.6667, 0.3604], ["Si", 0.8333, 0.1667, 0.3604], ["C", 0.1667, 0.6667, 0.3473], ["C", 0.3333, 0.0, 0.3473], ["C", 0.1667, 0.1667, 0.3473], ["C", 0.3333, 0.5, 0.3473], ["C", 0.5, 0.8333, 0.3473], ["C", 0.5, 0.3333, 0.3473], ["C", 0.6667, 0.6667, 0.3473], ["C", 0.8333, 0.0, 0.3473], ["C", 0.6667, 0.1667, 0.3473], ["C", 0.8333, 0.5, 0.3473], ["C", 0.0, 0.8333, 0.3473], ["C", 0.0, 0.3333, 0.3473], ["H", 0.1667, 0.6667, 0.325], ["H", 0.3333, 0.0, 0.325], ["H", 0.1667, 0.1667, 0.325], ["H", 0.3333, 0.5, 0.325], ["H", 0.5, 0.8333, 0.325], ["H", 0.5, 0.3333, 0.325], ["H", 0.6667, 0.6667, 0.325], ["H", 0.8333, 0.0, 0.325], ["H", 0.6667, 0.1667, 0.325], ["H", 0.8333, 0.5, 0.325], ["H", 0.0, 0.8333, 0.325], ["H", 0.0, 0.3333, 0.325], ["Si", 0.9998, 0.501, 0.0004], ["Si", 0.1657, 0.8345, 0.9992], ["Si", 0.9988, 0.0014, 0.9989], ["Si", 0.1701, 0.3393, 0.0], ["Si", 0.3334, 0.6679, 0.0009], ["Si", 0.3338, 0.1686, 0.0002], ["Si", 0.5031, 0.5033, 0.001], ["Si", 0.6672, 0.8382, 0.0019], ["Si", 0.4956, 0.9996, 0.9987], ["Si", 0.6663, 0.3363, 0.9967], ["Si", 0.8331, 0.669, 0.0007], ["Si", 0.8345, 0.1692, 0.9977], ["C", 0.1668, 0.6684, 0.013], ["C", 0.3323, 0.0009, 0.0129], ["C", 0.1663, 0.1692, 0.0123], ["C", 0.3359, 0.5036, 0.0138], ["C", 0.4986, 0.8359, 0.0131], ["C", 0.5007, 0.335, 0.0128], ["C", 0.6678, 0.6707, 0.014], ["C", 0.8344, 0.004, 0.0129], ["C", 0.6653, 0.1671, 0.0109], ["C", 0.833, 0.5009, 0.0127], ["C", 0.0007, 0.8357, 0.0128], ["C", 0.0001, 0.3342, 0.0127], ["Si", 0.1665, 0.667, 0.0523], ["Si", 0.3334, 0.0002, 0.0521], ["Si", 0.1665, 0.167, 0.0519], ["Si", 0.3337, 0.5005, 0.0526], ["Si", 0.4996, 0.8341, 0.0525], ["Si", 0.5005, 0.3334, 0.0519], ["Si", 0.667, 0.6673, 0.0528], ["Si", 0.8339, 0.0013, 0.0521], ["Si", 0.6664, 0.1669, 0.0511], ["Si", 0.8329, 0.4996, 0.0519], ["Si", 0.0003, 0.8339, 0.052], ["Si", 0.9995, 0.333, 0.052], ["C", 0.1667, 0.5, 0.0653], ["C", 0.3333, 0.8333, 0.0653], ["C", 0.1667, 1.0, 0.0653], ["C", 0.3333, 0.3333, 0.0653], ["C", 0.5, 0.6667, 0.0653], ["C", 0.5, 0.1667, 0.0653], ["C", 0.6667, 0.5, 0.0653], ["C", 0.8333, 0.8333, 0.0653], ["C", 0.6667, 1.0, 0.0653], ["C", 0.8333, 0.3333, 0.0653], ["C", 0.0, 0.6667, 0.0653], ["C", 0.0, 0.1667, 0.0653], ["Si", 0.1667, 0.5, 0.1047], ["Si", 0.3333, 0.8333, 0.1047], ["Si", 0.1667, 1.0, 0.1047], ["Si", 0.3333, 0.3333, 0.1047], ["Si", 0.5, 0.6667, 0.1047], ["Si", 0.5, 0.1667, 0.1047], ["Si", 0.6667, 0.5, 0.1047], ["Si", 0.8333, 0.8333, 0.1047], ["Si", 0.6667, 1.0, 0.1047], ["Si", 0.8333, 0.3333, 0.1047], ["Si", 0.0, 0.6667, 0.1047], ["Si", 0.0, 0.1667, 0.1047], ["C", 0.1667, 0.6667, 0.1178], ["C", 0.3333, 0.0, 0.1178], ["C", 0.1667, 0.1667, 0.1178], ["C", 0.3333, 0.5, 0.1178], ["C", 0.5, 0.8333, 0.1178], ["C", 0.5, 0.3333, 0.1178], ["C", 0.6667, 0.6667, 0.1178], ["C", 0.8333, 0.0, 0.1178], ["C", 0.6667, 0.1667, 0.1178], ["C", 0.8333, 0.5, 0.1178], ["C", 0.0, 0.8333, 0.1178], ["C", 0.0, 0.3333, 0.1178], ["Si", 0.1667, 0.6667, 0.1571], ["Si", 0.3333, 0.0, 0.1571], ["Si", 0.1667, 0.1667, 0.1571], ["Si", 0.3333, 0.5, 0.1571], ["Si", 0.5, 0.8333, 0.1571], ["Si", 0.5, 0.3333, 0.1571], ["Si", 0.6667, 0.6667, 0.1571], ["Si", 0.8333, 0.0, 0.1571], ["Si", 0.6667, 0.1667, 0.1571], ["Si", 0.8333, 0.5, 0.1571], ["Si", 0.0, 0.8333, 0.1571], ["Si", 0.0, 0.3333, 0.1571], ["C", 1.0, 0.5, 0.17], ["C", 0.1667, 0.8333, 0.17], ["C", 0.0, 0.0, 0.17], ["C", 0.1667, 0.3333, 0.17], ["C", 0.3333, 0.6667, 0.17], ["C", 0.3333, 0.1667, 0.17], ["C", 0.5, 0.5, 0.17], ["C", 0.6667, 0.8333, 0.17], ["C", 0.5, 1.0, 0.17], ["C", 0.6667, 0.3333, 0.17], ["C", 0.8333, 0.6667, 0.17], ["C", 0.8333, 0.1667, 0.17], ["Si", 1.0, 0.5, 0.2094], ["Si", 0.1667, 0.8333, 0.2094], ["Si", 0.0, 0.0, 0.2094], ["Si", 0.1667, 0.3333, 0.2094], ["Si", 0.3333, 0.6667, 0.2094], ["Si", 0.3333, 0.1667, 0.2094], ["Si", 0.5, 0.5, 0.2094], ["Si", 0.6667, 0.8333, 0.2094], ["Si", 0.5, 1.0, 0.2094], ["Si", 0.6667, 0.3333, 0.2094], ["Si", 0.8333, 0.6667, 0.2094], ["Si", 0.8333, 0.1667, 0.2094], ["C", 0.1667, 0.6667, 0.2225], ["C", 0.3333, 0.0, 0.2225], ["C", 0.1667, 0.1667, 0.2225], ["C", 0.3333, 0.5, 0.2225], ["C", 0.5, 0.8333, 0.2225], ["C", 0.5, 0.3333, 0.2225], ["C", 0.6667, 0.6667, 0.2225], ["C", 0.8333, 0.0, 0.2225], ["C", 0.6667, 0.1667, 0.2225], ["C", 0.8333, 0.5, 0.2225], ["C", 0.0, 0.8333, 0.2225], ["C", 0.0, 0.3333, 0.2225], ["H", 0.1667, 0.6667, 0.2448], ["H", 0.3333, 0.0, 0.2448], ["H", 0.1667, 0.1667, 0.2448], ["H", 0.3333, 0.5, 0.2448], ["H", 0.5, 0.8333, 0.2448], ["H", 0.5, 0.3333, 0.2448], ["H", 0.6667, 0.6667, 0.2448], ["H", 0.8333, 0.0, 0.2448], ["H", 0.6667, 0.1667, 0.2448], ["H", 0.8333, 0.5, 0.2448], ["H", 0.0, 0.8333, 0.2448], ["H", 0.0, 0.3333, 0.2448], ["O", 0.9561, 0.2508, 0.7018], ["O", 0.6484, 0.1065, 0.6506], ["O", 0.1675, 0.8381, 0.9652], ["O", 0.5423, 0.8677, 0.7572], ["O", 0.6757, 0.8505, 0.6052], ["O", 0.1801, 0.013, 0.7613], ["O", 0.5997, 0.565, 0.797], ["O", 0.8385, 0.1696, 0.9641], ["O", 0.1826, 0.6126, 0.914], ["Ga", 0.9611, 0.9365, 0.9306], ["Ba", 0.3565, 0.3457, 0.9287], ["O", 0.0064, 0.9891, 0.6028], ["Ga", 0.4071, 0.4664, 0.7885], ["O", 0.8682, 0.0232, 0.91], ["O", 0.0729, 0.3367, 0.919], ["Ba", 0.8479, 0.5085, 0.9287], ["O", 0.3346, 0.1629, 0.9661], ["Ga", 0.3363, 0.0155, 0.7799], ["Ga", 0.3094, 0.5136, 0.6223], ["O", 0.4689, 0.973, 0.964], ["O", 0.1555, 0.8211, 0.6026], ["O", 0.1617, 0.1713, 0.6517], ["Ba", 0.3044, 0.8657, 0.7236], ["Ga", 0.2463, 0.3477, 0.8519], ["Ga", 0.151, 0.0659, 0.6839], ["O", 0.8637, 0.8055, 0.7576], ["O", 0.6815, 0.3396, 0.6045], ["O", 0.9843, 0.9915, 0.7053], ["O", 0.2155, 0.922, 0.8616], ["Ga", 0.9452, 0.5412, 0.74], ["O", 0.0355, 0.0319, 0.8114], ["Ga", 0.2246, 0.1925, 0.7445], ["O", 0.4814, 0.1098, 0.7548], ["Ga", 0.3008, 1.0, 0.9465], ["Ga", 0.8226, 0.8108, 0.7191], ["O", 0.266, 0.2242, 0.8748], ["O", 0.1887, 0.3652, 0.9665], ["O", 0.9523, 0.6154, 0.6518], ["Ga", 0.6246, 0.07, 0.7675], ["O", 0.4102, 0.0933, 0.9128], ["O", 0.0805, 0.3684, 0.8578], ["O", 0.1674, 0.332, 0.6055], ["Ga", 0.993, 0.6601, 0.6158], ["O", 0.3835, 0.6787, 0.7083], ["O", 0.6484, 0.8244, 0.8649], ["Ga", 0.4308, 0.7959, 0.791], ["O", 0.5154, 0.5151, 0.9671], ["O", 0.3729, 0.782, 0.8354], ["O", 0.3841, 0.3521, 0.758], ["Ga", 0.3857, 0.6216, 0.6731], ["O", 0.8382, 0.6665, 0.6014], ["Ba", 0.8162, 0.1216, 0.8495], ["O", 0.7126, 0.8995, 0.709], ["O", 0.5614, 0.9951, 0.804], ["Ga", 0.071, 0.2137, 0.798], ["O", 0.6702, 0.3475, 0.9636], ["Ga", 0.0105, 0.9005, 0.7818], ["Ga", 0.8633, 0.061, 0.6922], ["Ga", 0.0068, 0.1228, 0.6252], ["O", 0.7677, 0.2366, 0.906], ["O", 0.0035, 0.5041, 0.6024], ["O", 0.5057, 0.0161, 0.6041], ["O", 0.859, 0.0314, 0.6534], ["Ga", 0.1397, 0.9464, 0.8298], ["O", 0.4936, 0.2553, 0.6547], ["Ga", 0.256, 0.0583, 0.8878], ["O", 0.7741, 0.5, 0.753], ["O", 0.0104, 0.5044, 0.9662], ["O", 0.5339, 0.7856, 0.6548], ["O", 0.8034, 0.7606, 0.9183], ["Ga", 0.5492, 0.7605, 0.7285], ["O", 0.9932, 0.0045, 0.9655], ["Ga", 0.1612, 0.5059, 0.9472], ["O", 0.8141, 0.6898, 0.6916], ["Ga", 0.1509, 0.4721, 0.8898], ["O", 0.3348, 0.0583, 0.8164], ["O", 0.3351, 0.6706, 0.6021], ["O", 0.0417, 0.4597, 0.7535], ["Ga", 0.4603, 0.7125, 0.8583], ["O", 0.2215, 0.5665, 0.6521], ["Ba", 0.3271, 0.8535, 0.6419], ["O", 0.5336, 0.6824, 0.9236], ["Ba", 0.0905, 0.5533, 0.8075], ["O", 0.3323, 0.6676, 0.9658], ["Ba", 0.6816, 0.6466, 0.6421], ["O", 0.3495, 0.5294, 0.8713], ["O", 0.5632, 0.0928, 0.8627], ["Ga", 0.3561, 0.2831, 0.6378], ["O", 0.0648, 0.1967, 0.7586], ["Ga", 0.491, 0.8179, 0.9461], ["O", 0.2791, 0.8201, 0.7778], ["O", 0.6562, 0.8353, 0.9672], ["Ba", 0.9355, 0.3628, 0.6521], ["Ga", 0.667, 0.6784, 0.9499], ["O", 0.9401, 0.2627, 0.8064], ["O", 0.2857, 0.1787, 0.7096], ["Ga", 0.4324, 0.9823, 0.8372], ["Ga", 0.6716, 0.9596, 0.6356], ["O", 0.162, 0.9021, 0.6767], ["Ga", 0.883, 0.1878, 0.9276], ["O", 0.8654, 0.1649, 0.6057], ["O", 0.2592, 0.3318, 0.8137], ["O", 0.3998, 0.4685, 0.6543], ["Ga", 0.5776, 0.0953, 0.9012], ["O", 0.6226, 0.6397, 0.7335], ["O", 0.1454, 0.9909, 0.9195], ["O", 0.0329, 0.7865, 0.8077], ["O", 0.3484, 0.6007, 0.791], ["O", 0.8227, 0.6731, 0.9669], ["Ga", 0.9583, 0.2713, 0.7408], ["Ga", 0.5688, 0.1873, 0.6275], ["Ga", 0.9946, 0.7272, 0.6827], ["O", 0.4715, 0.4936, 0.6041], ["O", 0.7658, 0.1843, 0.7451], ["O", 0.0493, 0.6611, 0.7129], ["Ga", 0.7056, 0.6172, 0.7664], ["Ba", 0.5582, 0.3459, 0.7172], ["O", 0.5623, 0.9244, 0.9133], ["Ga", 0.6851, 0.8408, 0.9028], ["O", 0.3479, 0.1769, 0.6055]]}, "structure_after_r2scan": {"lattice_angstrom": [[9.228, 5.328, 0.0], [-9.228, 5.328, 0.0], [0.0, 0.0, 48.093]], "sites_fractional": [["Si", 0.0013, 0.4972, 0.5683], ["Si", 0.1655, 0.8312, 0.5686], ["Si", 0.0007, 0.9944, 0.569], ["Si", 0.1657, 0.33, 0.5698], ["Si", 0.3336, 0.6676, 0.5684], ["Si", 0.3356, 0.1686, 0.5714], ["Si", 0.4956, 0.498, 0.5703], ["Si", 0.6683, 0.8367, 0.5709], ["Si", 0.5011, 0.0012, 0.5701], ["Si", 0.6702, 0.3338, 0.5709], ["Si", 0.8318, 0.6651, 0.5676], ["Si", 0.8399, 0.1641, 0.5713], ["C", 0.167, 0.6659, 0.5557], ["C", 0.3336, 0.0009, 0.5577], ["C", 0.1681, 0.1654, 0.5574], ["C", 0.3309, 0.4978, 0.5565], ["C", 0.5016, 0.8353, 0.557], ["C", 0.5022, 0.3339, 0.5578], ["C", 0.6637, 0.6664, 0.5577], ["C", 0.8352, 0.9987, 0.5568], ["C", 0.6711, 0.1666, 0.5582], ["C", 0.8336, 0.4981, 0.5562], ["C", 0.9999, 0.8307, 0.5555], ["C", 0.001, 0.3306, 0.5569], ["Si", 0.1666, 0.6666, 0.517], ["Si", 0.3333, 0.0004, 0.5178], ["Si", 0.1673, 0.1667, 0.5177], ["Si", 0.3324, 0.499, 0.5174], ["Si", 0.5007, 0.8341, 0.5176], ["Si", 0.5004, 0.3334, 0.518], ["Si", 0.6657, 0.6667, 0.5178], ["Si", 0.8332, 0.9998, 0.5176], ["Si", 0.668, 0.1667, 0.5181], ["Si", 0.8329, 0.4991, 0.5172], ["Si", 0.0, 0.833, 0.5168], ["Si", 1.0, 0.3324, 0.5174], ["C", 0.1667, 0.5, 0.5045], ["C", 0.3333, 0.8333, 0.5045], ["C", 0.1667, 1.0, 0.5045], ["C", 0.3333, 0.3333, 0.5045], ["C", 0.5, 0.6667, 0.5045], ["C", 0.5, 0.1667, 0.5045], ["C", 0.6667, 0.5, 0.5045], ["C", 0.8333, 0.8333, 0.5045], ["C", 0.6667, 1.0, 0.5045], ["C", 0.8333, 0.3333, 0.5045], ["C", 0.0, 0.6667, 0.5045], ["C", 0.0, 0.1667, 0.5045], ["Si", 0.1667, 0.5, 0.4651], ["Si", 0.3333, 0.8333, 0.4651], ["Si", 0.1667, 1.0, 0.4651], ["Si", 0.3333, 0.3333, 0.4651], ["Si", 0.5, 0.6667, 0.4651], ["Si", 0.5, 0.1667, 0.4651], ["Si", 0.6667, 0.5, 0.4651], ["Si", 0.8333, 0.8333, 0.4651], ["Si", 0.6667, 1.0, 0.4651], ["Si", 0.8333, 0.3333, 0.4651], ["Si", 0.0, 0.6667, 0.4651], ["Si", 0.0, 0.1667, 0.4651], ["C", 0.1667, 0.6667, 0.452], ["C", 0.3333, 0.0, 0.452], ["C", 0.1667, 0.1667, 0.452], ["C", 0.3333, 0.5, 0.452], ["C", 0.5, 0.8333, 0.452], ["C", 0.5, 0.3333, 0.452], ["C", 0.6667, 0.6667, 0.452], ["C", 0.8333, 0.0, 0.452], ["C", 0.6667, 0.1667, 0.452], ["C", 0.8333, 0.5, 0.452], ["C", 0.0, 0.8333, 0.452], ["C", 0.0, 0.3333, 0.452], ["Si", 0.1667, 0.6667, 0.4127], ["Si", 0.3333, 0.0, 0.4127], ["Si", 0.1667, 0.1667, 0.4127], ["Si", 0.3333, 0.5, 0.4127], ["Si", 0.5, 0.8333, 0.4127], ["Si", 0.5, 0.3333, 0.4127], ["Si", 0.6667, 0.6667, 0.4127], ["Si", 0.8333, 0.0, 0.4127], ["Si", 0.6667, 0.1667, 0.4127], ["Si", 0.8333, 0.5, 0.4127], ["Si", 0.0, 0.8333, 0.4127], ["Si", 0.0, 0.3333, 0.4127], ["C", 1.0, 0.5, 0.3998], ["C", 0.1667, 0.8333, 0.3998], ["C", 0.0, 0.0, 0.3998], ["C", 0.1667, 0.3333, 0.3998], ["C", 0.3333, 0.6667, 0.3998], ["C", 0.3333, 0.1667, 0.3998], ["C", 0.5, 0.5, 0.3998], ["C", 0.6667, 0.8333, 0.3998], ["C", 0.5, 1.0, 0.3998], ["C", 0.6667, 0.3333, 0.3998], ["C", 0.8333, 0.6667, 0.3998], ["C", 0.8333, 0.1667, 0.3998], ["Si", 1.0, 0.5, 0.3604], ["Si", 0.1667, 0.8333, 0.3604], ["Si", 0.0, 0.0, 0.3604], ["Si", 0.1667, 0.3333, 0.3604], ["Si", 0.3333, 0.6667, 0.3604], ["Si", 0.3333, 0.1667, 0.3604], ["Si", 0.5, 0.5, 0.3604], ["Si", 0.6667, 0.8333, 0.3604], ["Si", 0.5, 1.0, 0.3604], ["Si", 0.6667, 0.3333, 0.3604], ["Si", 0.8333, 0.6667, 0.3604], ["Si", 0.8333, 0.1667, 0.3604], ["C", 0.1667, 0.6667, 0.3473], ["C", 0.3333, 0.0, 0.3473], ["C", 0.1667, 0.1667, 0.3473], ["C", 0.3333, 0.5, 0.3473], ["C", 0.5, 0.8333, 0.3473], ["C", 0.5, 0.3333, 0.3473], ["C", 0.6667, 0.6667, 0.3473], ["C", 0.8333, 0.0, 0.3473], ["C", 0.6667, 0.1667, 0.3473], ["C", 0.8333, 0.5, 0.3473], ["C", 0.0, 0.8333, 0.3473], ["C", 0.0, 0.3333, 0.3473], ["H", 0.1667, 0.6667, 0.325], ["H", 0.3333, 0.0, 0.325], ["H", 0.1667, 0.1667, 0.325], ["H", 0.3333, 0.5, 0.325], ["H", 0.5, 0.8333, 0.325], ["H", 0.5, 0.3333, 0.325], ["H", 0.6667, 0.6667, 0.325], ["H", 0.8333, 0.0, 0.325], ["H", 0.6667, 0.1667, 0.325], ["H", 0.8333, 0.5, 0.325], ["H", 0.0, 0.8333, 0.325], ["H", 0.0, 0.3333, 0.325], ["Si", 0.9991, 0.4997, 0.0006], ["Si", 0.1645, 0.8328, 0.9996], ["Si", 0.9969, 0.9996, 0.9995], ["Si", 0.1683, 0.3369, 0.0003], ["Si", 0.3321, 0.6662, 0.0013], ["Si", 0.3334, 0.1669, 0.0006], ["Si", 0.5006, 0.5001, 0.0012], ["Si", 0.6659, 0.8359, 0.002], ["Si", 0.4951, 0.9981, 0.999], ["Si", 0.6654, 0.3346, 0.9971], ["Si", 0.8321, 0.6672, 0.001], ["Si", 0.8326, 0.1672, 0.9982], ["C", 0.1658, 0.667, 0.0131], ["C", 0.3317, 0.9993, 0.0131], ["C", 0.1656, 0.1675, 0.0123], ["C", 0.3343, 0.5016, 0.0138], ["C", 0.498, 0.8343, 0.0132], ["C", 0.4998, 0.3332, 0.013], ["C", 0.6662, 0.6685, 0.014], ["C", 0.8325, 0.002, 0.0131], ["C", 0.6642, 0.1658, 0.0111], ["C", 0.8325, 0.4997, 0.0126], ["C", 0.9995, 0.8341, 0.0129], ["C", 0.9987, 0.3326, 0.0127], ["Si", 0.1663, 0.6668, 0.0524], ["Si", 0.3332, 0.9999, 0.0522], ["Si", 0.1663, 0.1668, 0.052], ["Si", 0.3334, 0.5001, 0.0527], ["Si", 0.4995, 0.8338, 0.0525], ["Si", 0.5003, 0.3331, 0.0521], ["Si", 0.6667, 0.6669, 0.0528], ["Si", 0.8334, 0.0008, 0.0522], ["Si", 0.666, 0.1665, 0.0512], ["Si", 0.8329, 0.4994, 0.052], ["Si", 0.0001, 0.8335, 0.0521], ["Si", 0.9993, 0.3326, 0.052], ["C", 0.1667, 0.5, 0.0653], ["C", 0.3333, 0.8333, 0.0653], ["C", 0.1667, 1.0, 0.0653], ["C", 0.3333, 0.3333, 0.0653], ["C", 0.5, 0.6667, 0.0653], ["C", 0.5, 0.1667, 0.0653], ["C", 0.6667, 0.5, 0.0653], ["C", 0.8333, 0.8333, 0.0653], ["C", 0.6667, 1.0, 0.0653], ["C", 0.8333, 0.3333, 0.0653], ["C", 0.0, 0.6667, 0.0653], ["C", 0.0, 0.1667, 0.0653], ["Si", 0.1667, 0.5, 0.1047], ["Si", 0.3333, 0.8333, 0.1047], ["Si", 0.1667, 1.0, 0.1047], ["Si", 0.3333, 0.3333, 0.1047], ["Si", 0.5, 0.6667, 0.1047], ["Si", 0.5, 0.1667, 0.1047], ["Si", 0.6667, 0.5, 0.1047], ["Si", 0.8333, 0.8333, 0.1047], ["Si", 0.6667, 1.0, 0.1047], ["Si", 0.8333, 0.3333, 0.1047], ["Si", 0.0, 0.6667, 0.1047], ["Si", 0.0, 0.1667, 0.1047], ["C", 0.1667, 0.6667, 0.1178], ["C", 0.3333, 0.0, 0.1178], ["C", 0.1667, 0.1667, 0.1178], ["C", 0.3333, 0.5, 0.1178], ["C", 0.5, 0.8333, 0.1178], ["C", 0.5, 0.3333, 0.1178], ["C", 0.6667, 0.6667, 0.1178], ["C", 0.8333, 0.0, 0.1178], ["C", 0.6667, 0.1667, 0.1178], ["C", 0.8333, 0.5, 0.1178], ["C", 0.0, 0.8333, 0.1178], ["C", 0.0, 0.3333, 0.1178], ["Si", 0.1667, 0.6667, 0.1571], ["Si", 0.3333, 0.0, 0.1571], ["Si", 0.1667, 0.1667, 0.1571], ["Si", 0.3333, 0.5, 0.1571], ["Si", 0.5, 0.8333, 0.1571], ["Si", 0.5, 0.3333, 0.1571], ["Si", 0.6667, 0.6667, 0.1571], ["Si", 0.8333, 0.0, 0.1571], ["Si", 0.6667, 0.1667, 0.1571], ["Si", 0.8333, 0.5, 0.1571], ["Si", 0.0, 0.8333, 0.1571], ["Si", 0.0, 0.3333, 0.1571], ["C", 1.0, 0.5, 0.17], ["C", 0.1667, 0.8333, 0.17], ["C", 0.0, 0.0, 0.17], ["C", 0.1667, 0.3333, 0.17], ["C", 0.3333, 0.6667, 0.17], ["C", 0.3333, 0.1667, 0.17], ["C", 0.5, 0.5, 0.17], ["C", 0.6667, 0.8333, 0.17], ["C", 0.5, 1.0, 0.17], ["C", 0.6667, 0.3333, 0.17], ["C", 0.8333, 0.6667, 0.17], ["C", 0.8333, 0.1667, 0.17], ["Si", 1.0, 0.5, 0.2094], ["Si", 0.1667, 0.8333, 0.2094], ["Si", 0.0, 0.0, 0.2094], ["Si", 0.1667, 0.3333, 0.2094], ["Si", 0.3333, 0.6667, 0.2094], ["Si", 0.3333, 0.1667, 0.2094], ["Si", 0.5, 0.5, 0.2094], ["Si", 0.6667, 0.8333, 0.2094], ["Si", 0.5, 1.0, 0.2094], ["Si", 0.6667, 0.3333, 0.2094], ["Si", 0.8333, 0.6667, 0.2094], ["Si", 0.8333, 0.1667, 0.2094], ["C", 0.1667, 0.6667, 0.2225], ["C", 0.3333, 0.0, 0.2225], ["C", 0.1667, 0.1667, 0.2225], ["C", 0.3333, 0.5, 0.2225], ["C", 0.5, 0.8333, 0.2225], ["C", 0.5, 0.3333, 0.2225], ["C", 0.6667, 0.6667, 0.2225], ["C", 0.8333, 0.0, 0.2225], ["C", 0.6667, 0.1667, 0.2225], ["C", 0.8333, 0.5, 0.2225], ["C", 0.0, 0.8333, 0.2225], ["C", 0.0, 0.3333, 0.2225], ["H", 0.1667, 0.6667, 0.2448], ["H", 0.3333, 0.0, 0.2448], ["H", 0.1667, 0.1667, 0.2448], ["H", 0.3333, 0.5, 0.2448], ["H", 0.5, 0.8333, 0.2448], ["H", 0.5, 0.3333, 0.2448], ["H", 0.6667, 0.6667, 0.2448], ["H", 0.8333, 0.0, 0.2448], ["H", 0.6667, 0.1667, 0.2448], ["H", 0.8333, 0.5, 0.2448], ["H", 0.0, 0.8333, 0.2448], ["H", 0.0, 0.3333, 0.2448], ["O", 0.9435, 0.2353, 0.7026], ["O", 0.6498, 0.1028, 0.6505], ["O", 0.1664, 0.8353, 0.9655], ["O", 0.5298, 0.84, 0.7568], ["O", 0.6737, 0.846, 0.605], ["O", 0.1713, 0.9878, 0.7624], ["O", 0.5938, 0.5429, 0.7956], ["O", 0.8325, 0.1663, 0.9645], ["O", 0.19, 0.6063, 0.914], ["Ga", 0.9561, 0.9294, 0.9319], ["Ba", 0.3457, 0.3343, 0.9295], ["O", 0.0051, 0.9826, 0.6027], ["Ga", 0.3992, 0.4403, 0.7891], ["O", 0.8629, 0.0164, 0.9107], ["O", 0.0641, 0.3278, 0.919], ["Ba", 0.8443, 0.5032, 0.9296], ["O", 0.3371, 0.1607, 0.9664], ["Ga", 0.319, 0.9799, 0.7824], ["Ga", 0.3099, 0.5063, 0.6209], ["O", 0.4679, 0.9698, 0.9641], ["O", 0.1523, 0.8159, 0.6029], ["O", 0.157, 0.1612, 0.6521], ["Ba", 0.3025, 0.8611, 0.7231], ["Ga", 0.2428, 0.3342, 0.8523], ["Ga", 0.1447, 0.0514, 0.6836], ["O", 0.8535, 0.783, 0.7567], ["O", 0.6774, 0.3343, 0.6052], ["O", 0.9777, 0.9791, 0.7049], ["O", 0.1334, 0.8843, 0.8668], ["Ga", 0.9381, 0.5195, 0.7396], ["O", 0.0236, 0.0032, 0.8113], ["Ga", 0.2199, 0.1685, 0.7455], ["O", 0.4695, 0.0816, 0.7588], ["Ga", 0.3011, 0.9967, 0.9473], ["Ga", 0.8185, 0.7977, 0.7184], ["O", 0.2626, 0.2119, 0.875], ["O", 0.1848, 0.361, 0.9665], ["O", 0.9552, 0.6061, 0.6517], ["Ga", 0.6128, 0.0407, 0.7688], ["O", 0.3991, 0.0753, 0.9115], ["O", 0.0812, 0.363, 0.8577], ["O", 0.1649, 0.3252, 0.6056], ["Ga", 0.9897, 0.653, 0.6154], ["O", 0.3751, 0.6661, 0.707], ["O", 0.6429, 0.8108, 0.866], ["Ga", 0.4163, 0.7624, 0.7893], ["O", 0.5102, 0.5082, 0.9672], ["O", 0.3542, 0.7571, 0.8408], ["O", 0.3775, 0.3329, 0.7577], ["Ga", 0.3847, 0.6093, 0.6721], ["O", 0.8367, 0.6625, 0.6016], ["Ba", 0.8222, 0.1077, 0.8543], ["O", 0.7067, 0.8837, 0.7086], ["O", 0.5479, 0.9537, 0.8045], ["Ga", 0.0628, 0.1869, 0.799], ["O", 0.6693, 0.3444, 0.9639], ["Ga", 0.9972, 0.8735, 0.7818], ["Ga", 0.8552, 0.0477, 0.6916], ["Ga", 0.0038, 0.1151, 0.6247], ["O", 0.7604, 0.2256, 0.9057], ["O", 0.0018, 0.4984, 0.6024], ["O", 0.5025, 0.0075, 0.6045], ["O", 0.8549, 0.0195, 0.653], ["Ga", 0.1142, 0.9079, 0.8313], ["O", 0.4794, 0.2304, 0.6556], ["Ga", 0.2351, 0.04, 0.8887], ["O", 0.7611, 0.4772, 0.7494], ["O", 0.0096, 0.5029, 0.9663], ["O", 0.5304, 0.78, 0.6546], ["O", 0.8015, 0.7546, 0.9188], ["Ga", 0.5412, 0.7439, 0.7268], ["O", 0.9871, 0.0021, 0.9662], ["Ga", 0.1612, 0.5043, 0.948], ["O", 0.81, 0.6736, 0.6917], ["Ga", 0.1489, 0.4611, 0.8904], ["O", 0.3137, 0.0082, 0.8198], ["O", 0.3328, 0.6661, 0.6022], ["O", 0.0252, 0.4337, 0.7553], ["Ga", 0.4526, 0.6965, 0.8625], ["O", 0.2208, 0.5489, 0.6513], ["Ba", 0.3199, 0.8393, 0.6414], ["O", 0.5296, 0.674, 0.9237], ["Ba", 0.0765, 0.5243, 0.8097], ["O", 0.3308, 0.6647, 0.9661], ["Ba", 0.6847, 0.6529, 0.6412], ["O", 0.3479, 0.5089, 0.8732], ["O", 0.5629, 0.0779, 0.862], ["Ga", 0.3518, 0.2724, 0.6383], ["O", 0.0618, 0.1774, 0.7594], ["Ga", 0.4883, 0.8136, 0.9465], ["O", 0.2636, 0.7862, 0.7776], ["O", 0.6528, 0.8296, 0.9672], ["Ba", 0.935, 0.3528, 0.6504], ["Ga", 0.6618, 0.6706, 0.9506], ["O", 0.9333, 0.2353, 0.8085], ["O", 0.2781, 0.1545, 0.7105], ["Ga", 0.4413, 0.9567, 0.8367], ["Ga", 0.6689, 0.9562, 0.6345], ["O", 0.1564, 0.8871, 0.6775], ["Ga", 0.8763, 0.1806, 0.9284], ["O", 0.8636, 0.1595, 0.6058], ["O", 0.2533, 0.3049, 0.8143], ["O", 0.4083, 0.4575, 0.6562], ["Ga", 0.57, 0.084, 0.9009], ["O", 0.6101, 0.6198, 0.732], ["O", 0.1444, 0.9991, 0.9222], ["O", 0.015, 0.7545, 0.807], ["O", 0.3377, 0.5719, 0.794], ["O", 0.8202, 0.6694, 0.9671], ["Ga", 0.951, 0.2477, 0.7418], ["Ga", 0.5634, 0.1778, 0.6272], ["Ga", 0.9911, 0.7103, 0.6832], ["O", 0.4715, 0.4933, 0.6045], ["O", 0.7607, 0.1471, 0.7477], ["O", 0.0465, 0.6443, 0.7135], ["Ga", 0.6941, 0.5925, 0.7643], ["Ba", 0.5436, 0.3526, 0.7111], ["O", 0.5564, 0.9144, 0.913], ["Ga", 0.6827, 0.8316, 0.9038], ["O", 0.3475, 0.1743, 0.6057]]}, "definitions": "The barrier for holes is the channel's valence edge less the insulator's, and that for electrons is the insulator's conduction edge less the channel's. By our own rule, the glass's valence edge passes over one filled level for every 20 anions, which in oxides usually puts it 0.2 to 0.7 eV under the highest, and with nitrogen can put it further. Its conduction edge passes over up to as many empty levels that are spread over fewer than ten atoms.", "run_times": ["r²SCAN and HSE06 on the channel's crystal (8 atoms): 8 s on 16 vCPUs (Intel Xeon).", "melt, quench and vibrations of the glass with PET-MAD, 6 runs (120 atoms): 3,152 to 3,788 s each on 4 vCPUs (AMD EPYC).", "r²SCAN relaxation of the glass in the DFT code, 6 runs (120 atoms): 149 to 359 s each on 16 vCPUs (AMD EPYC, Intel Xeon).", "levels of the glass in the DFT code, once with HSE06 and twice with dielectric-dependent PBE0, 6 runs (120 atoms): 638 to 906 s each on 16 vCPUs (AMD EPYC, Intel Xeon).", "melt and quench of the insulator on the channel with PET-MAD, 10 runs (288 atoms): 1,156 to 4,419 s each on 16 vCPUs (AMD EPYC).", "r²SCAN relaxation of the stack in the DFT code, 10 runs (384 atoms): 206 to 822 s each on 16 vCPUs (Intel Xeon)."]}